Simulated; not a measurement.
{"formula": "C14H20ClIrN2S", "space_group": "P-1", "property": "relaxed structure and formation energy", "method": {"name": "r²SCAN+rVV10", "program": "dft", "known_error": "On molecular and organic crystals with hydrogen in our tests, none with a Hubbard U, it put 14 formation energies 0.1 eV per atom below their measured enthalpies, and made volumes 5% too small, on average. Its competing phases and elements may have used any of our builds. Put on one zero, their energies agreed within 0.13 meV per atom in nine of ten, but about one magnetic run in fifty ended in another state."}, "notes": ["The values with spin–orbit coupling rest on a further run, with no atom moved. All the others leave it out.", "The hull is built from a list of measured and predicted phases of these elements, in the same method. Most of those were relaxed by a learned potential and then loosely by DFT, which in a few left the potential's cell as it was.", "In our tests the cohesive energies of 22 transition metals missed by 0.4 eV per atom on average, and a compound carries its elements' errors in proportion.", "The formation energy leaves out zero-point energy, which matters with so much hydrogen, and in our tests those of compounds rich in N–H bonds lay 0.06 to 0.19 eV per atom below their measured enthalpies.", "The cohesive energy is relative to free atoms, and not to free molecules.", "An organic compound can lie far above the hull and still keep, since its bonds change only over high barriers.", "The groups are judged by their atoms' distances, and leave out bonds to metals.", "A label such as N1 counts that element's sites, in the structure's order.", "Our list of phases has no other structure of this formula, so none was compared.", "In a crystal of molecules, the gap in r²SCAN+rVV10 was typically 35 to 45% narrower than by G₀W₀ in our tests."], "values": {"formation_energy_eV_per_atom": -0.104, "energy_above_hull_meV_per_atom": 171, "cohesive_energy_eV_per_atom": 4.62, "band_gap_eV": 2.14, "gap_is_direct": false, "least_direct_gap_eV": 2.16, "density_g_per_cm3": 2.23, "volume_Å3_per_atom": 9.08, "magnetic_order": "none", "formation_energy_with_spin_orbit_eV_per_atom": -0.103, "band_gap_with_spin_orbit_eV": 2.05, "least_direct_gap_with_spin_orbit_eV": 2.07, "covalent_groups_of_non_metals_per_formula_unit": {"C6H8N2S": 1, "C8H12": 1}, "dimensions_of_bonding": 0, "is_polar": false, "nearest_neighbours_Å": {"N–H": 1.04, "H–C": 1.08, "N–C": 1.33, "C–S": 1.72, "H–Cl": 2.0, "Ir–C": 2.11}, "neighbours": {"N1": "2 C at 1.33 Å (118° apart)", "N2": "1 H at 1.04 Å and 2 C at 1.35 and 1.36 Å (C–N–C 123°)", "H1, H2, H3, H4, H5, H6, H7, H8, H9, H10, H11, H12, H14, H15, H16, H17, H18, H19 and H20": "1 C at 1.08 to 1.10 Å", "H13": "1 N at 1.04 Å, facing 1 Cl at 2.00 Å (N–H···Cl 170°)", "Ir": "4 C (2 at 2.11, 1 at 2.12 and 1 at 2.13 Å), 1 S at 2.34 Å and 1 Cl at 2.39 Å", "C1 and C5": "3 H at 1.09 Å and 1 C at 1.48 to 1.49 Å", "C2 and C4": "1 N at 1.33 to 1.35 Å and 2 C at 1.38 to 1.49 Å", "C3": "1 H at 1.08 Å and 2 C at 1.38 and 1.40 Å (C–C–C 118°)", "C6": "2 N at 1.33 and 1.36 Å (121° apart) and 1 S at 1.72 Å", "C7, C8, C10 and C11": "2 H at 1.09 to 1.10 Å (105 to 106° apart) and 2 C at 1.51 to 1.54 Å (C–C–C 112 to 113°)", "C9, C12, C13 and C14": "1 H at 1.09 Å, 2 C at 1.42 to 1.52 Å (C–C–C 122 to 124°) and 1 Ir at 2.11 to 2.13 Å", "S": "1 C at 1.72 Å and 1 Ir at 2.34 Å (C–S–Ir 120°)", "Cl": "1 H at 2.00 Å (bonded to another atom) and 1 Ir at 2.39 Å"}, "lowest_mixture_of_other_formulas": [{"formula": "CH4", "space_group": "I-43m", "share_of_atoms": 0.417, "formation_energy_eV_per_atom": -0.258, "structure_is_from": "the Materials Project"}, {"formula": "C", "share_of_atoms": 0.276}, {"formula": "NH4Cl", "space_group": "P-43m", "share_of_atoms": 0.154, "formation_energy_eV_per_atom": -0.706, "structure_is_from": "the Materials Project"}, {"formula": "NH3", "space_group": "P2_13", "share_of_atoms": 0.103, "formation_energy_eV_per_atom": -0.365, "structure_is_from": "the Materials Project"}, {"formula": "Ir2S3", "space_group": "Pbcn", "share_of_atoms": 0.043, "formation_energy_eV_per_atom": -0.517, "structure_is_from": "the Materials Project"}, {"formula": "Ir", "share_of_atoms": 0.009}], "energy_above_that_mixture_meV_per_atom": 171}, "structure": {"cell": {"a": 7.188, "b": 8.111, "c": 12.413, "alpha": 82.5, "beta": 80.97, "gamma": 89.25}, "sites": [["N", "2i", 0.1223, 0.2972, 0.1503], ["N", "2i", 0.2268, 0.5248, 0.0198], ["H", "2i", 0.0029, 0.6613, 0.2454], ["H", "2i", -0.0514, 0.7693, 0.6361], ["H", "2i", -0.0604, 0.4233, 0.3879], ["H", "2i", 0.1057, 0.8944, 0.0971], ["H", "2i", 0.1704, 0.0317, 0.618], ["H", "2i", 0.1724, 0.7241, 0.6742], ["H", "2i", 0.1284, 0.7829, 0.42], ["H", "2i", 0.2079, 0.0386, 0.8015], ["H", "2i", 0.1736, 0.317, 0.5639], ["H", "2i", 0.3264, 0.8464, 0.0223], ["H", "2i", 0.1199, 0.8379, 0.9628], ["H", "2i", 0.1938, 0.9565, 0.2545], ["H", "2i", 0.3002, 0.5662, 0.9423], ["H", "2i", 0.3246, 0.8471, 0.4708], ["H", "2i", 0.2935, 0.5452, 0.3679], ["H", "2i", 0.4139, 0.0107, 0.5829], ["H", "2i", 0.3098, 0.0738, 0.332], ["H", "2i", 0.3705, 0.2658, 0.4725], ["H", "2i", 0.3935, 0.5114, 0.5968], ["H", "2i", 0.5126, 0.9984, 0.8587], ["Ir", "2i", 0.4252, 0.3133, 0.781], ["C", "2i", 0.0363, 0.6699, 0.6685], ["C", "2i", 0.0539, 0.4038, 0.2197], ["C", "2i", 0.0644, 0.5764, 0.1896], ["C", "2i", 0.1534, 0.6369, 0.0859], ["C", "2i", 0.1766, 0.8143, 0.0401], ["C", "2i", 0.2123, 0.358, 0.0512], ["C", "2i", 0.3055, 0.0889, 0.6223], ["C", "2i", 0.2792, 0.8098, 0.3974], ["C", "2i", 0.3295, 0.0859, 0.7421], ["C", "2i", 0.316, 0.2661, 0.5604], ["C", "2i", 0.3103, 0.9525, 0.3016], ["C", "2i", 0.3821, 0.6525, 0.3692], ["C", "2i", 0.4319, 0.3811, 0.6101], ["C", "2i", 0.5091, 0.0639, 0.7766], ["S", "2i", 0.306, 0.2192, 0.9644], ["Cl", "2i", 0.4519, 0.6042, 0.7917]], "relaxed_in": "r²SCAN+rVV10", "before_relaxation": {"source": "a measured one from the Crystallography Open Database", "space_group": "P-1", "cell": {"a": 7.539, "b": 8.272, "c": 12.473, "alpha": 81.78, "beta": 82.77, "gamma": 88.05}, "sites": [["N", "2i", 0.132, 0.2871, 0.1448], ["N", "2i", 0.2293, 0.5116, 0.0182], ["H", "2i", 0.0143, 0.6309, 0.2275], ["H", "2i", 0.0154, 0.7985, 0.6737], ["H", "2i", 0.0343, 0.3539, 0.3774], ["H", "2i", 0.0659, 0.8482, 0.0348], ["H", "2i", 0.139, 0.0972, 0.6241], ["H", "2i", 0.1484, 0.649, 0.67], ["H", "2i", 0.1751, 0.8002, 0.3848], ["H", "2i", 0.2086, 0.0447, 0.7958], ["H", "2i", 0.2127, 0.3248, 0.5395], ["H", "2i", 0.2442, 0.8482, 0.0872], ["H", "2i", 0.2483, 0.8076, 0.968], ["H", "2i", 0.2564, 0.9991, 0.2656], ["H", "2i", 0.288, 0.5428, 0.9569], ["H", "2i", 0.3196, 0.837, 0.4575], ["H", "2i", 0.3258, 0.568, 0.3681], ["H", "2i", 0.3278, 0.0223, 0.5902], ["H", "2i", 0.3784, 0.0511, 0.347], ["H", "2i", 0.39, 0.2433, 0.4923], ["H", "2i", 0.4027, 0.4917, 0.5898], ["H", "2i", 0.4844, 0.9903, 0.8444], ["Ir", "2i", 0.4149, 0.3056, 0.7827], ["C", "2i", 0.0246, 0.6817, 0.6788], ["C", "2i", 0.0622, 0.3941, 0.2118], ["C", "2i", 0.0697, 0.5606, 0.1812], ["C", "2i", 0.1591, 0.6219, 0.0822], ["C", "2i", 0.1813, 0.7968, 0.0393], ["C", "2i", 0.2187, 0.3483, 0.0485], ["C", "2i", 0.2663, 0.11, 0.6245], ["C", "2i", 0.3018, 0.8169, 0.3849], ["C", "2i", 0.3055, 0.0929, 0.7422], ["C", "2i", 0.3198, 0.2659, 0.5594], ["C", "2i", 0.3559, 0.964, 0.3062], ["C", "2i", 0.4021, 0.6633, 0.3615], ["C", "2i", 0.4247, 0.3749, 0.6117], ["C", "2i", 0.4829, 0.0579, 0.7733], ["S", "2i", 0.3091, 0.2109, 0.9648], ["Cl", "2i", 0.4485, 0.587, 0.7961]]}}, "measured": ["The calculation began from the structure of COD 7010661 (Rojas et al., Journal of the Chemical Society, Dalton Transactions, 2001, doi:10.1039/b101915p)."], "notes_on_the_results": {"notes": ["DFT reaches this structure both by itself and after a learned potential has taken the relaxation's first steps. No distortion of lower symmetry was looked for, except any that an order of spins or orbitals brings, so the crystal may be unstable against one.", "Its volume ends 7% smaller than in the measured structure from which it began. The calculation leaves out thermal and zero-point expansion.", "The strongest bonds, judged by their lengths, form separate IrC₁₄N₂H₂₀SCl groups, and the shortest contact between those is H–H at 2.21 Å. Between atoms other than H it is C–C at 3.16 Å.", "The formation energy is relative to N₂ molecules, H₂ molecules, fcc Ir, graphite, orthorhombic S₈ and Cl₂ molecules.", "No moments survive from a start with parallel spins.", "The band gap is indirect, from the zone-boundary point k = (0.5, −0.5, 0) to a point near k = (0.21, 0.28, −0.25). The least direct gap lies at a point near k = (0.43, 0.24, −0.14). Here k is in the reciprocal axes of the conventional cell."]}, "run_times": {"relaxation_and_ground_state": ["The learned potential PET-MAD, first guess at the structure, which DFT may not use (78 atoms): 70 s on 4 vCPUs (AMD EPYC).", "r²SCAN+rVV10 single point, 3 runs (78 atoms): from 6 s (12 k-points) to 15 s (18 k-points, spin-polarised) on 16 vCPUs (AMD EPYC), summing to 36 s.", "r²SCAN+rVV10 relaxation, 4 runs (78 atoms): from 9 s (18 k-points, 2 steps) to 81 s (18 k-points, 14 steps) on 16 vCPUs, summing to 3.0 min.", "r²SCAN+rVV10 single point with band energies, 2 runs (78 atoms, 18 k-points): 46 s (bands at 62 k-points) and 84 s (bands at 81 k-points) on 16 vCPUs (Intel Xeon).", "r²SCAN+rVV10+SOC single point with band energies (78 atoms, 12 k-points, bands at 14 k-points): 21 s on 16 vCPUs (AMD EPYC).", "Together these used 1.7 vCPU-hours."]}}